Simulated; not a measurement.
{"formula": "AlV3O6", "space_group": "C2", "property": "band gap and magnetic moments under pressure", "method": {"name": "r²SCAN+U (U = 1 eV on V), from cells of slightly less and more volume with the shape and atoms relaxed, at 0 K", "program": "dft", "known_error": "In our tests of r²SCAN on nine mostly stiff crystals without moments, the gap's dE/d ln V was on average 1.0 eV from the measured one and its dE/dP 7 meV per GPa, though a soft crystal's error per GPa can be many times that, and those tests say nothing of a magnet's slopes."}, "notes": ["The remaining notes are on the crystal's structure and ground state.", "In our tests on oxides, the gap in r²SCAN with a U missed measured ones by 0.5 eV on average, and was about as often too wide as too narrow.", "r²SCAN+U can choose the wrong magnetic order, or give one to a crystal that really has none.", "With a U, an order of the d orbitals can distort a crystal far more than it really does."], "caution": "The crystal's structure or ground state is in some doubt; see the notes after the results.", "structure": {"cell": {"a": 10.132, "b": 5.845, "c": 14.361, "beta": 90.18}, "sites": [["Al", "4c", 0.0012, 0, 0.1281], ["Al", "4c", 0.1672, 0.4923, 0.4546], ["V", "2a", 0, 0.4973, 0], ["V", "2b", 0, 0.9888, 0.5], ["V", "4c", 0.0867, 0.2508, 0.667], ["V", "4c", 0.0886, 0.7361, 0.669], ["V", "4c", 0.1656, 0.5052, 0.8279], ["V", "4c", 0.1663, 0.9923, 0.3325], ["V", "4c", 0.2499, 0.2486, 0.9987], ["O", "4c", 0.0024, 0.995, 0.253], ["O", "4c", 0.0146, 0.4923, 0.7398], ["O", "4c", 0.0783, 0.7428, 0.4186], ["O", "4c", 0.08, 0.2369, 0.4182], ["O", "4c", 0.0828, 0.747, 0.9138], ["O", "4c", 0.0837, 0.2503, 0.9138], ["O", "4c", 0.1654, 0.9929, 0.5846], ["O", "4c", 0.1668, 0.4974, 0.063], ["O", "4c", 0.1674, 0.999, 0.0848], ["O", "4c", 0.1735, 0.4935, 0.5792], ["O", "4c", 0.2416, 0.2765, 0.7409], ["O", "4c", 0.2425, 0.724, 0.7434]], "relaxed_in": "r²SCAN+U (U = 1 eV on V)", "starting_structure": "a calculated one from the Materials Project"}, "values": {"gap_slope_with_pressure_meV_per_GPa": -12.5, "gap_slope_with_log_volume_eV": 1.95, "least_direct_gap_slope_with_log_volume_eV": null, "log_moment_slope_with_log_volume": 0.25, "hydrostatic_bulk_modulus_GPa": 156}, "ground_state": {"method": "r²SCAN+U", "program": "dft", "energy_above_hull_meV_per_atom": 76, "band_gap_eV": 0.19, "magnetic_order": "ferrimagnetic", "kind_of_order_is_decided_in_this_method": false}, "notes_on_the_results": {"notes": ["With 1% less and more volume (steps of 0.01 in ln V), and the shape and atoms relaxed, in the same magnetic order, the pressure changes by +1.59 and −1.53 GPa, which is a bulk modulus of 156 GPa. Each 1% of volume changes a by 0.33%, b by 0.33% and c by 0.34%, and the angles too.", "The r²SCAN+U gap changes by −20 meV when squeezed and by +19 meV when stretched, so dE/d ln V is 1.95 eV and dE/dP is −12.5 meV per GPa.", "The least direct gap is given no slope, since the cell folds the bands of a smaller one.", "The integral of the spin density's size, which is 0.60 μB per atom, changes by −0.25% when squeezed and by +0.24% when stretched, so d ln m/d ln V is 0.25. The net moment doesn't change.", "The remaining notes are on the crystal's structure and ground state.", "The crystal's relaxation began in space group P-3m1 with 40 atoms in the primitive cell, and didn't keep that symmetry.", "The magnetic order is undecided, since the lowest states are too close to rank with confidence.", "The gap depends on the order: in r²SCAN+U and on the same k-points, another state, with a net moment of 1.0 μB per formula unit, has a gap that is 0.06 eV wider."]}, "run_times": {"this_property": ["r²SCAN+U relaxation in a fixed cell, 9 runs (40 atoms, 120 k-points, spin-polarised): from 2.9 min (2 steps) to 17 min (6 steps) on 16 vCPUs (AMD EPYC), summing to 56 min.", "r²SCAN+U single point with band energies, 3 runs (40 atoms, 120 k-points, bands at 109 k-points, spin-polarised): 3.3 to 3.4 min each on 16 vCPUs (AMD EPYC), summing to 9.9 min.", "Together these used 17 vCPU-hours."]}}